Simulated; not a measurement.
{"formula": "RbAuF4", "space_group": "I4/mcm", "property": "Mössbauer parameters", "of": {"nucleus": "197Au"}, "method": {"name": "r²SCAN", "program": "dft", "known_error": "Those of linear gold(I) were 11 to 38% too small, and those of square-planar gold(III) up to 1.9 mm/s off, most of all where the measured one is near zero."}, "notes": ["Spin–orbit coupling is left out, which can move the gradients at and beside Au. In our tests it moved some heavy elements' by next to nothing, and Bi's in Bi₂Se₃ by over half.", "The remaining notes are on the crystal's structure and ground state.", "In our tests on compounds of Rh, Ir, Pd, Pt or Au with oxygen or a halogen, the gap in r²SCAN was typically 30 to 50% narrower than HSE06's, which may itself be too wide.", "With spin–orbit coupling a gap in r²SCAN is usually too narrow, so it needn't be nearer the real one than the gap without."], "structure": {"cell": {"a": 6.169, "c": 11.95}, "sites": [["Rb", "4a", 0, 0, 0.25], ["Au", "4d", 0, 0.5, 0], ["F", "16l", 0.1577, 0.6577, 0.1135]], "relaxed_in": "r²SCAN", "starting_structure": "a measured one from the Crystallography Open Database"}, "values": {"sites": {"Au": {"isomer_shift_mm_per_s": null, "quadrupole_splitting_mm_per_s": -1.71, "Vzz_1e21_V_per_m2": -16.1, "asymmetry": 0.08, "Vzz_axis": "at right angles to c"}}}, "ground_state": {"method": "r²SCAN", "program": "dft", "energy_above_hull_meV_per_atom": 0, "magnetic_order": "none"}, "notes_on_the_results": {"notes": ["The parameters are for atoms at rest. Velocities are for the γ ray of 77.3 keV. The splitting has the sign of eQVzz, for the ground level's tabulated quadrupole moment Q of +547 mb (Stone, IAEA, INDC(NDS)-0833, 2021).", "At Au the isomer shift comes out as −0.33 mm/s.", "By Löwdin's projections in the DFT code, Au's d orbitals hold 8.81 electrons, and dxy + dx²−y² − (dxz + dyz)/2 − dz² is −0.90, with z along the axis of Vzz. These counts move charge from anions to cations, so they compare only between sites with like neighbours, and to about 0.03 electron. A positive imbalance makes Vzz more positive, but uneven p orbitals, which aren't counted, often outweigh it.", "The isomer shift is against a source in Pt, from the density at the nucleus by a straight line that is fitted to the measured shifts of 12 sites. It misses those by nearly a fifth of their range, so the shift isn't given as a value."]}, "run_times": {"this_property": ["r²SCAN single point with electric field gradients (12 atoms, 200 k-points): 14 s on 4 vCPUs (Intel Xeon).", "r²SCAN single point (12 atoms, 200 k-points): 15 s on 4 vCPUs (AMD EPYC).", "Together these used 1.9 vCPU-minutes."]}}